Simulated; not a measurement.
{"formula": "CsBi2", "space_group": "Fd-3m", "property": "sound speeds, the Debye temperature, and rough estimates of the thermal conductivity", "method": {"name": "Christoffel's equation for sound, starting from the crystal as relaxed in r²SCAN+D4", "program": "dft", "run_in": "r²SCAN+D4", "by_quantity": ["Debye temperature, longitudinal speed of sound, transverse speed of sound: r²SCAN+D4, from the elastic constants"], "in_general": "The elastic constants, from strained cells in the ground state's own method, give the speeds and the Debye temperature. Cahill's model gives the conductivity of a glass, and Slack's formula a rough one for the crystal, with no scattering calculated and the anharmonicity guessed from Poisson's ratio. In our test on 51 measured crystals, with r²SCAN's elastic constants, Slack's was typically off by a factor of 2.6, either way. The ground state's own program gives the stresses. Our own scripts fit the elastic constants to them, and apply the published formulas."}, "structure": {"origin_choice": 2, "cell": {"a": 9.741}, "sites": [["Cs", "8a", 0.125, 0.125, 0.125], ["Bi", "16d", 0.5, 0.5, 0.5]], "relaxed_in": "r²SCAN+D4", "starting_structure": "a calculated one from the Materials Project"}, "values": {"longitudinal_sound_speed_of_a_polycrystal_in_km/s": 2.41, "shear_sound_speed_of_a_polycrystal_in_km/s": 1.2, "Debye_mean_of_the_sound_speeds_in_km/s": 1.35, "highest_sound_speed_in_any_direction_in_km/s": 2.5, "lowest_sound_speed_in_any_direction_in_km/s": 1.12, "acoustic_impedance_of_a_polycrystal_in_MRayl": 19.1, "Debye_temperature_from_the_elastic_constants_in_K": 119, "least_lattice_thermal_conductivity_at_300_K_by_Cahill's_model_in_W/(m_K)": 0.23, "lattice_thermal_conductivity_at_300_K_by_Slack's_formula_in_W/(m_K)": null}, "notes_on_the_results": {"notes": ["Sound, from the elastic constants by the DFT code's r²SCAN+D4: in a polycrystal 2.41 km/s lengthwise and 1.20 in shear, from a bulk modulus of 30.7 GPa, a shear modulus of 11.5 GPa and a density of 7.92 g/cm³. Its acoustic impedance is 19.1 MRayl.", "The three waves' speeds in km/s are 2.50, 1.12 and 1.12 along a. Over all directions they range from 1.12 to 2.50.", "Debye temperature: 119 K, from a mean speed of 1.35 km/s, which is over the single crystal's directions and weights the slowest waves most.", "Cahill's model gives 0.23 W/(m K) at 300 K for the conductivity that its lattice would have as a glass, which is roughly the least that it could have.", "In r²SCAN+D4 it is a metal, whose electrons carry and scatter heat, so Slack's estimate is left out.", "A scan of these strained cells with the program dftd4 found no sharp step in D4."]}, "run_times": {"this_calculation": ["r²SCAN+D4 relaxation in a fixed cell for the elastic constants, 3 runs (6 atoms, 10×10×10 k-mesh): from 7 s (1 step) to 29 s (3 steps) on 16 vCPUs (AMD EPYC), summing to 58 s.", "dftd4, D4 dispersion coefficients under strain (6 atoms): 2 s on 4 vCPUs (AMD EPYC).", "Together these used 16 vCPU-minutes."]}}